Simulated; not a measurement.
{"formula": "Sc2Mg2Ag3", "space_group": "R-3m", "property": "optical response and colour of a metal", "method": {"name": "r²SCAN", "program": "dft", "known_error": "In our tests on 21 metals, its reflectance near 633 nm missed the measured one by 4 percentage points in the median, but by 19 to 28 in copper, TiN and AuAl₂, and in an earlier test by 38 in VN."}, "notes": ["The spectrum is that of independent particles, without local fields or spin–orbit coupling. The free electrons' damping isn't calculated, but taken as 0.1 eV. The transitions between bands are smeared by 0.1 eV, and their lifetimes, which would smooth peaks and dips, are left out.", "A reflectance is a flat surface's at normal incidence, and the colour is that of its mirror reflection in daylight. They and ε are means over polarisations. The film is free-standing and has that mean ε, and the sunlight is AM1.5G. The sphere is far smaller than the wavelength, and a value for a range is a mean over photon energy. The dip is the lowest clear local minimum from 390 to 750 nm, and its place is only rough.", "r²SCAN puts the filled d bands of Ag too high, so any transitions from them begin too low, in a true metal by some tenths of an eV.", "The lowest plasmon is taken as the first energy at which ε₁ rises through zero with an ε₂ under 2, or under 5 if that zero is sharp. The strongest peak of energy loss can lie far higher. Over 8 eV ε₁ often grazes zero, so the plasmon can be many eV wide, and another zero could have counted. Its energy hasn't been tested against measurement."], "structure": {"cell": {"a": 4.826, "c": 21.363}, "sites": [["Sc", "6c", 0, 0, 0.3893], ["Mg", "6c", 0, 0, 0.1316], ["Ag", "3a", 0, 0, 0], ["Ag", "6c", 0, 0, 0.2573]], "relaxed_in": "r²SCAN", "starting_structure": "a calculated one from the Alexandria database"}, "values": {"unscreened_plasma_energy_of_free_electrons_eV": 3.44, "least_unscreened_plasma_energy_over_polarisations_eV": 3.12, "polarisation_of_plasmon_and_onset": "along c", "lowest_plasmon_eV": 9.88, "interband_onset_eV": null, "reflectance_percent": {"450 nm": 46, "550 nm": 50, "633 nm": 57, "650 nm": 58}, "permittivity_at_633_nm": {"ε1": -6.2, "ε2": 13}, "dip_in_reflectance": {"wavelength_nm": 420, "reflectance_percent": 44}, "interband_ε2": {"0.5 eV": 78, "0.75 eV": 56, "1 eV": 46, "1.25 eV": 28, "1.5 eV": 17, "2 eV": 13, "3 eV": 11, "5 eV": 4.6}, "plasmonic_quality_−ε1/ε2_at_633_nm": 0.47, "colour_CIELAB": {"L*": 77, "a*": 4, "b*": 6, "C*": 7}, "sunlight_absorbed_by_an_opaque_piece_percent": 39, "daylight_through_a_10_nm_film_percent": 37, "width_of_hyperbolic_range_eV": 0.0, "absorption_of_a_small_sphere_in_water_um2_per_um3": {"400 to 700 nm": 22, "700 to 1350 nm": 5.8}, "mean_interband_ε2_from_800_to_2500_nm": 43}, "ground_state": {"method": "r²SCAN", "program": "dft", "energy_above_hull_meV_per_atom": 68, "magnetic_order": "none"}, "notes_on_the_results": {"notes": ["The free electrons' plasma energy is 3.44 eV (3.1 across c and 4.0 along c). The plasmon is given for light polarised along c, where the crystal conducts best. With the transitions between bands, the lowest plasmon lies at 9.88 eV, where that polarisation's ε₁ rises through zero and ε₂, with the free electrons' part, is 0.67.", "Up to 8 eV, the mean ε₂ of the transitions between bands has local peaks of 12 at 3.1 eV and 5.5 at 5.2 eV. For light polarised along c, the ε₂ of the transitions between bands is already over 1 at 0.3 eV, the lowest energy that is looked at, so no onset is given. A clear window, in which it stays under 1 just above the plasmon, is looked for only where the plasmon lies under 5 eV.", "At 633 nm, by axis, ε is −3.7 + 11i across c and −11 + 18i along c. Depending on the polarisation, it reflects 52% across c and 66% along c, a contrast of 14 points.", "Between 0.5 and 5 eV, a small sphere of it in water absorbs with its most prominent peak at 4.56 eV, where its cross-section for each volume is 106 μm² per μm³ and ε is −2.4 + 3.2i for the polarisation that absorbs most. The sphere's plasmon needs ε₁ near −3.5 and a small ε₂.", "From 2.35 eV to 3.06 eV, ε₁ is negative for one polarisation and positive for another, and that is the widest of several such stretches. But to count as hyperbolic it has to be larger in size than ε₂ in both, and no such range is 0.05 eV wide. Within that stretch it comes nearest at 2.68 eV, where ε is 1.5 + 11i across c and −5.4 + 8.5i along c."]}, "run_times": {"this_property": ["r²SCAN single point with independent-particle optics (7 atoms, 500 k-points, 102 bands, k·p interpolation between the k-points): 41 s on 4 vCPUs (AMD EPYC)."]}}